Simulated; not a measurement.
{"formula": "Cs2Pr2PaSe6", "space_group": "C2/m", "property": "effective masses", "method": {"name": "r²SCAN+rVV10 without spin–orbit coupling or phonons, as the bare bands' conductivity masses, averaged over each edge's carriers at 300 K", "program": "Our DFT code and BoltzTraP2 26.3.1", "known_error": "We have no test on magnets or on bands as narrow as its holes', whose masses depend strongly on the functional, and whose real carriers often hop as small polarons."}, "notes": ["A carrier's mass is the harmonic mean over directions.", "The distance to the next band is the least at one k-point, among the states within 0.1 eV of the edge.", "A density-of-states mass is that of one band with both spins which would hold as many carriers.", "Real 4f levels, which are left out, can lie within the gap, and then take the place of a band edge.", "The moments are held in their order, which a real crystal may have lost at 300 K. Another order, even of nearly the same energy, can halve or double a heavy mass.", "Values are capped at 50 mₑ. A heavier mass is only rough, and the interpolation's noise can make it far too light.", "In reality an actinide's 5f bands are much changed by spin–orbit coupling and by correlation, which are left out, so the figures for any edge that is made of them are only a rough guide.", "Coordinates of k are in the reciprocal axes of the conventional cell.", "The remaining notes are on the crystal's structure and ground state.", "Few compounds of Pa have been made, so a missing competing phase is likelier than usual.", "Pr is calculated as trivalent, with its 4f electrons held in the core, so their moment and levels are left out. Its PAW file is pslibrary's, regenerated with an added f projector that was set by agreement with VASP.", "A partly filled 5f shell has several states in r²SCAN, and a calculation can end in one that is up to 0.1 eV per atom above the lowest, with another gap and another ranking of the magnetic orders.", "r²SCAN puts the filled 5f levels of protactinium too high and the empty ones too low, so the real gap may be much wider than r²SCAN's.", "The ground state's values with spin–orbit coupling are our DFT code's without it, plus the changes that VASP finds in r²SCAN, since our DFT code can't add it with our PAW files that hold 4f electrons in the core.", "r²SCAN+rVV10 can choose the wrong magnetic order, or give one to a crystal that really has none."], "caution": "Some of these results are doubtful; see the notes after them.", "values": {"electron_mass_mₑ": 1.3, "electron_masses_by_direction_mₑ": {"at 20° from the normal to the bc plane": 1.1, "along b": 1.3, "at 20° from c": 1.9}, "electron_density_of_states_mass_mₑ": 0.99, "effective_density_of_conduction_states_at_300_K_per_cm3": 2.5e+19, "conduction_bottom_at": "zone-boundary point k = (0, 1, 0)", "distance_to_the_next_conduction_band_of_its_spin_eV": 0.03, "distance_to_the_conduction_bottom_of_the_other_spin_eV": 0.07, "hole_mass_mₑ": "over 50", "hole_masses_by_direction_mₑ": {"along a": 38, "along b": "over 50", "normal to the ab plane": "over 50"}, "hole_density_of_states_mass_mₑ": 11, "effective_density_of_valence_states_at_300_K_per_cm3": 9.4e+20, "valence_top_at": "Γ", "distance_to_the_next_valence_band_of_its_spin_eV": 1.77, "distance_to_the_valence_top_of_the_other_spin_eV": 1.8}, "structure": {"cell": {"a": 7.461, "b": 12.872, "c": 8.842, "beta": 106.71}, "sites": [["Cs", "4g", 0, 0.1702, 0], ["Pr", "4h", 0, 0.3337, 0.5], ["Pa", "2c", 0, 0, 0.5], ["Se", "4i", 0.2563, 0, 0.3119], ["Se", "8j", 0.225, 0.1609, 0.6884]], "relaxed_in": "r²SCAN+rVV10", "starting_structure": "a calculated one from the Alexandria database"}, "ground_state": {"method": "r²SCAN+rVV10", "program": "our DFT code", "energy_above_hull_meV_per_atom": 13, "magnetic_order_without_4f_moments": "ferromagnetic", "kind_of_order_is_decided_in_this_method": false}, "notes_on_the_results": {"notes": ["Holes, whose edge lies at Γ: 37.7 mₑ along a, 54 along b and 1700 normal to the ab plane, with a harmonic mean of 66. Their density-of-states mass, that of one band with both spins which would hold as many carriers as all their valleys do, is 11.2 mₑ. At the edge's own wavevector, the next band of its spin lies 1.89 eV lower. Among the states within 0.1 eV of the edge, that vertical distance falls to about 1.77 eV. The other spin's edge lies about 1.80 eV lower.", "HSE06 puts the valence top at zone-boundary point k = (0, 1, 0), so the holes' masses may differ from these.", "The gap of these bands, 0.67 eV, is well under HSE06's, 2.01, so their edges may be other states than the real ones, or have other shapes.", "The remaining notes are on the crystal's structure and ground state.", "The ground state's moments on protactinium are the spins alone, without the orbital moments that spin–orbit coupling brings. The real moments on protactinium, and their order, may be quite different, or they may vanish.", "The magnetic order is undecided, since the lowest states are too close to rank with confidence."]}, "run_times": {"this_property": ["Our DFT code, r²SCAN+rVV10 single point with band energies, 5 runs (11 atoms, 100 k-points, spin-polarised): from 30 s (bands at 55 k-points) to 75 s (bands at 320 k-points) on 16 vCPUs (Intel Xeon), summing to 4.8 min.", "BoltzTraP2, band interpolation and Boltzmann transport (11 atoms, 8 bands, 503 irreducible k-points): 5 s on 4 vCPUs (AMD EPYC).", "Together these used 77 vCPU-minutes."]}}